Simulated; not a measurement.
{"formula": "Ta2V3Si", "space_group": "P6_3/mmc", "property": "optical response and colour of a metal", "method": {"name": "r²SCAN", "program": "dft", "known_error": "In our tests on 21 metals, its reflectance near 633 nm missed the measured one by 4 percentage points in the median, but by 19 to 28 in copper, TiN and AuAl₂, and in an earlier test by 38 in VN."}, "notes": ["The spectrum is that of independent particles, without local fields or spin–orbit coupling. The free electrons' damping isn't calculated, but taken as 0.1 eV. The transitions between bands are smeared by 0.1 eV, and their lifetimes, which would smooth peaks and dips, are left out.", "A reflectance is a flat surface's at normal incidence, and the colour is that of its mirror reflection in daylight. They and ε are means over polarisations. The film is free-standing and has that mean ε, and the sunlight is AM1.5G. The sphere is far smaller than the wavelength, and a value for a range is a mean over photon energy.", "The lowest plasmon is taken as the first energy at which ε₁ rises through zero with an ε₂ under 2, or under 5 if that zero is sharp. The strongest peak of energy loss can lie far higher. Over 8 eV ε₁ often grazes zero, so the plasmon can be many eV wide, and another zero could have counted. Its energy hasn't been tested against measurement."], "structure": {"cell": {"a": 4.915, "c": 8.349}, "sites": [["Ta", "4f", "1/3", "2/3", 0.0616], ["V", "6h", 0.8292, 0.6584, 0.25], ["Si", "2a", 0, 0, 0]], "relaxed_in": "r²SCAN", "starting_structure": "a calculated one from the Materials Project"}, "values": {"unscreened_plasma_energy_of_free_electrons_eV": 3.46, "least_unscreened_plasma_energy_over_polarisations_eV": 3.13, "polarisation_of_plasmon_and_onset": "along c", "lowest_plasmon_eV": 8.63, "interband_onset_eV": null, "reflectance_percent": {"450 nm": 56, "550 nm": 57, "633 nm": 61, "650 nm": 61}, "permittivity_at_633_nm": {"ε1": -2.5, "ε2": 29}, "interband_ε2": {"0.5 eV": 95, "0.75 eV": 47, "1 eV": 35, "1.25 eV": 39, "1.5 eV": 35, "2 eV": 28, "3 eV": 18, "5 eV": 11}, "plasmonic_quality_−ε1/ε2_at_633_nm": 0.08, "colour_CIELAB": {"L*": 81, "a*": 3, "b*": 1, "C*": 3}, "sunlight_absorbed_by_an_opaque_piece_percent": 39, "daylight_through_a_10_nm_film_percent": 18, "width_of_hyperbolic_range_eV": 0.0, "absorption_of_a_small_sphere_in_water_um2_per_um3": {"400 to 700 nm": 12, "700 to 1350 nm": 3.8}, "mean_interband_ε2_from_800_to_2500_nm": 45}, "ground_state": {"method": "r²SCAN", "program": "dft", "energy_above_hull_meV_per_atom": 36, "magnetic_order": "none"}, "notes_on_the_results": {"notes": ["The free electrons' plasma energy is 3.46 eV (3.1 across c and 4.0 along c). The plasmon is given for light polarised along c, where the crystal conducts best. That polarisation's ε₁ first rises through zero at 0.95 eV, but with an ε₂ of 21 that is too damped to count as a plasmon. The lowest zero that is sharp, or has little loss, is the plasmon at 8.63 eV.", "For light polarised along c, the ε₂ of the transitions between bands is already over 1 at 0.3 eV, the lowest energy that is looked at, so no onset is given. A clear window, in which it stays under 1 just above the plasmon, is looked for only where the plasmon lies under 5 eV.", "At 633 nm, by axis, ε is −4.1 + 31i across c and 0.78 + 27i along c. Depending on the polarisation, it reflects 63% across c and 58% along c, a contrast of 4 points by the unrounded values.", "The absorption of a small sphere of it in water has no strong, clear peak between 0.5 and 5 eV, but rises to 48 μm² per μm³ by 5 eV. The sphere's plasmon needs ε₁ near −3.5 and a small ε₂.", "From 1.61 eV to 2.29 eV, ε₁ is negative for one polarisation and positive for another, and that is the widest of several such stretches. But to count as hyperbolic it has to be larger in size than ε₂ in both, and no such range is 0.05 eV wide. Within that stretch it comes nearest at 1.84 eV, where ε is −2.6 + 33i across c and 2.0 + 29i along c."]}, "run_times": {"this_property": ["r²SCAN single point with independent-particle optics (12 atoms, 486 k-points, 104 empty bands): 20 min on 4 vCPUs (AMD EPYC)."]}}